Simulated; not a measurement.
{"formula": "GdCu2Sn2", "space_group": "P4/nmm", "property": "relaxed structure and formation energy", "method": {"name": "r²SCAN", "program": "dft", "known_error": "On alloys and other crystals with few anions or none in our tests, it missed measured formation enthalpies by 0.05 eV per atom and volumes by 1.5% on average. Its competing phases and elements may have used one too. Put on one zero, their energies agreed within 0.13 meV per atom in nine of ten, but about one magnetic run in fifty ended in another state."}, "notes": ["A learned potential took the relaxation's first steps, and DFT finished it. No distortion of lower symmetry was looked for, except any that an order of spins or orbitals brings, so the crystal may be unstable against one.", "The values with spin–orbit coupling rest on a further run, with no atom moved and the spins started along c. All the others leave it out.", "The hull is built from a list of measured and predicted phases of these elements, in the same method. Most of those were relaxed by a learned potential and then loosely by DFT, which in a few left the potential's cell as it was.", "In our tests the cohesive energies of 22 transition metals missed by 0.4 eV per atom on average, and a compound carries its elements' errors in proportion.", "The states at the Fermi level are averaged over about 0.1 eV.", "A label such as Cu1 counts that element's sites, in the structure's order.", "The formation energy is relative to ferromagnetic hcp Gd, fcc Cu and grey Sn.", "A real form can lie above another if it is made at high pressure or temperature. DFT can also misrank two forms, as r²SCAN puts rutile above anatase, and hcp Co above bcc.", "r²SCAN puts grey tin, the reference for Sn, about 0.1 eV per atom too far below white tin, the metal (against the real difference in Mehl et al., arXiv:2010.07168). So a metal's formation energy can be about 0.1 eV too high for each Sn atom, as our fit to measured intermetallics also finds, with a wide scatter. That changes its energy above the hull only where elemental Sn is a competing phase.", "r²SCAN can choose the wrong magnetic order in a metal."], "values": {"formation_energy_eV_per_atom": -0.374, "energy_above_hull_meV_per_atom": 20, "cohesive_energy_eV_per_atom": 4.04, "band_gap_eV": 0.0, "states_at_fermi_level_per_eV_per_atom": 0.3, "unenhanced_sommerfeld_coefficient_mJ_per_K2_per_mol_of_atoms": 0.7, "density_g_per_cm3": 8.49, "volume_Å3_per_atom": 20.42, "magnetic_order": "antiferromagnetic", "kind_of_order_is_decided_in_this_method": true, "net_moment_μB_per_formula_unit": 0.0, "formation_energy_with_spin_orbit_eV_per_atom": -0.373, "band_gap_with_spin_orbit_eV": 0.0, "states_at_fermi_level_with_spin_orbit_per_eV_per_atom": 0.3, "dimensions_of_bonding": 3, "is_polar": false, "nearest_neighbours_Å": {"Cu–Sn": 2.49, "Gd–Sn": 3.31}, "neighbours": {"Gd": "8 Sn (4 at 3.31 and 4 at 3.55 Å) and 8 Cu (4 at 3.34 and 4 at 3.37 Å) [1 more Sn at 3.89 Å]", "Cu1": "4 Sn at 2.58 Å, 4 Cu at 3.10 Å and 4 Gd at 3.34 Å", "Cu2": "5 Sn (1 at 2.49 and 4 at 2.63 Å) and 4 Gd at 3.37 Å", "Sn1": "4 Cu at 2.63 Å, 4 Sn at 3.10 Å and 4 Gd at 3.55 Å [distorted cuboctahedron]", "Sn2": "5 Cu (1 at 2.49 and 4 at 2.58 Å) and 4 Gd at 3.31 Å [1 more Gd at 3.89 Å]"}, "lowest_mixture_of_other_formulas": [{"formula": "Gd3Cu4Sn4", "space_group": "Immm", "share_of_atoms": 0.733, "formation_energy_eV_per_atom": -0.538}, {"formula": "Cu", "share_of_atoms": 0.133}, {"formula": "Sn", "share_of_atoms": 0.133}], "energy_above_that_mixture_meV_per_atom": 20}, "structure": {"origin_choice": 2, "cell": {"a": 4.382, "c": 10.632}, "sites": [["Gd", "2c", 0.25, 0.25, 0.2373], ["Cu", "2a", 0.75, 0.25, 0], ["Cu", "2c", 0.25, 0.25, 0.6376], ["Sn", "2b", 0.75, 0.25, 0.5], ["Sn", "2c", 0.25, 0.25, 0.8717]], "relaxed_in": "r²SCAN", "before_relaxation": {"source": "a calculated one from the Materials Project", "space_group": "P4/nmm", "origin_choice": 2, "cell": {"a": 4.37, "c": 10.702}, "sites": [["Gd", "2c", 0.25, 0.25, 0.2372], ["Cu", "2a", 0.75, 0.25, 0], ["Cu", "2c", 0.25, 0.25, 0.6385], ["Sn", "2b", 0.75, 0.25, 0.5], ["Sn", "2c", 0.25, 0.25, 0.8715]]}}, "notes_on_the_results": {"notes": ["Another structure of this formula, one built by analogy with a form of GdCu₂Ge₂, in space group C2/m, lies 18 meV per atom below the crystal. That structure has a formation energy of −0.392 eV per atom and 20.5 Å³ per atom, and is listed with 5 atoms in its primitive cell. On its own mesh of k-points, that structure's gap is zero in r²SCAN.", "The relaxed crystal is itself among the listed phases, one from the Materials Project, and the Materials Project or the COD lists a sample in its space group."]}, "run_times": {"relaxation_and_ground_state": ["r²SCAN single point, 4 runs (10 atoms, spin-polarised): from 17 s (75 k-points) to 32 s (192 k-points, light settings) on 4 vCPUs (AMD EPYC), summing to 90 s.", "r²SCAN single point, 6 runs (spin-polarised): from 17 s (20 atoms, 98 k-points, light settings) to 24 s (20 atoms, 96 k-points, light settings) on 16 vCPUs (AMD EPYC), summing to 1.9 min.", "r²SCAN relaxation (10 atoms, 196 k-points, spin-polarised, 5 steps): 17 s on 16 vCPUs (AMD EPYC).", "r²SCAN single point with band energies (10 atoms, 432 k-points, bands at 121 k-points, spin-polarised): 41 s on 16 vCPUs (AMD EPYC).", "r²SCAN single point with density of states (10 atoms, 147 k-points, 1,176-point k-mesh for the density of states, spin-polarised): 29 s on 16 vCPUs (AMD EPYC).", "r²SCAN+SOC single point with density of states (10 atoms, 147 k-points, 1,176-point k-mesh for the density of states): 4.2 min on 16 vCPUs (AMD EPYC).", "Together these used 2.1 vCPU-hours."]}}